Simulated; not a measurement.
{"formula": "LaRhGe3", "space_group": "I4mm", "property": "electron–phonon coupling and superconductivity", "method": {"name": "Harmonic phonons and their coupling to the electrons by linear response in r²SCAN, without spin–orbit coupling, and then the isotropic Eliashberg equations, with an assumed μ* of 0.13, the conventional value (arXiv:cond-mat/9604124), which we take at the phonons' root mean square energy", "program": "dft", "known_error": "In our tests on 39 superconductors it gave 0.3 to 5.5 times the measured transition temperature, and typically 1.3 times, on 20 its λ was typically 1.5 times the value inferred from experiment, and a few metals that hardly superconduct, or don't, got transitions of up to 12 K."}, "notes": ["The mesh of phonons stands for a supercell 13 Å wide. The electrons' smearing of 0.4 eV, with which the phonons were calculated, can hide a weak charge-density wave. For the sums over the Fermi surface, the phonons and their coupling were interpolated onto a much denser mesh.", "A transition temperature of zero means that none was found down to 0.1 K.", "Our own script gets the gap at 0 K, which is Δ and not 2Δ, from the isotropic transition by Mitrović's fit, the coherence length from that gap, and the penetration depth from λ and the plasma energy, as means over directions for a crystal without defects."], "caution": "Some of these results are doubtful; see the notes after them.", "structure": {"cell": {"a": 4.44, "c": 10.075}, "sites": [["La", "2a", 0, 0, 0], ["Rh", "2a", 0, 0, 0.3404], ["Ge", "2a", 0, 0, 0.5798], ["Ge", "4b", 0, 0.5, 0.238]], "relaxed_in": "r²SCAN", "starting_structure": "a calculated one from the Materials Project"}, "values": {"electron_phonon_coupling_lambda": 0.37, "lambda_by_the_element_that_moves": {"La": 0.08, "Rh": 0.06, "Ge": 0.22}, "three_lowest_branches_share_of_lambda_percent": 24, "most_strongly_coupled_share_of_the_zone_that_gives_half_of_lambda_percent": 39, "superconducting_temperature_K": 0.14, "superconducting_temperature_at_other_mu_star_K": {"0.10": 0.41, "0.16": 0}, "superconducting_temperature_anisotropic_K": 0.17, "superconducting_temperature_by_mcmillans_formula_K": 0.17, "superconducting_temperature_by_allen_and_dynes_formula_K": 0.17, "superconducting_gap_meV": 0.022, "london_penetration_depth_nm": 57, "coherence_length_nm": 4300, "sommerfeld_coefficient_with_phonon_enhancement_mJ_per_K2_per_mol_of_formula_units": 5.3, "states_of_both_spins_at_fermi_level_per_eV_per_atom": 0.33, "plasma_energy_eV": 4.0, "root_mean_square_fermi_speed_1e6_m_per_s": 0.62, "coupling_weighted_logarithmic_mean_phonon_energy_meV": 15, "coupling_weighted_root_mean_square_phonon_energy_meV": 17, "lambda_times_mean_square_phonon_energy_meV2": 110, "phonon_energy_below_which_half_of_lambda_lies_meV": 14, "highest_phonon_energy_meV": 33}, "measured": ["The measured electron–phonon coupling is 0.34, by McMillan's formula from the critical temperature, on a single crystal (Oudah et al., arXiv:2311.11402, 2023).", "The measured superconducting critical temperature is 0.39 K, by heat capacity, on a single crystal (Oudah et al., arXiv:2311.11402, 2023).", "The measured Sommerfeld coefficient is 4.92 mJ/K² per mole of formula units, by heat capacity, on a single crystal (Oudah et al., arXiv:2311.11402, 2023).", "The coupling isn't measured directly. It is fitted to a tunnelling spectrum, or worked out from the critical temperature with an assumed Coulomb repulsion.", "A measured coefficient includes the enhancement of the electrons' mass by phonons and by spin fluctuations.", "Measured: Sommerfeld coefficient 0.984 mJ/(K² mol of atoms) (by heat capacity, on a single crystal).", "Measured: electron–phonon coupling constant 0.34 (body-centred tetragonal, non-centrosymmetric, single crystal, by McMillan's formula, specific heat with McMillan inversion)."], "ground_state": {"method": "r²SCAN", "program": "dft", "energy_above_hull_meV_per_atom": 0, "magnetic_order": "none"}, "notes_on_the_results": {"notes": ["The anisotropic transition temperature is from equations that let the gap vary over the Fermi surface, and follow the density of states away from the Fermi level. At a quarter of that temperature, the middle 90% of the states at the Fermi level have gaps of 0.018 to 0.031 meV, a spread of 52% of their mean. With a transition under 1 K, that spread is unsure, and isn't among the values.", "With an eighth of the points on the mesh for the Fermi surface, λ comes out 5% lower, and the transition 0.1 K lower. That is usually mostly the coarser mesh's own error, and no error bar. The full mesh's density of states is within 3% of the converged one. The phonons' own mesh wasn't refined. At q = (0.5, 0, 0.5) in the reciprocal axes of the cell that is given, where a distortion would double the primitive cell, the phonons are merely interpolated, so an instability there could be missed."]}, "run_times": {"this_property": ["r²SCAN single point, 2 runs (5 atoms): 5 s (5×5×5 k-mesh) and 12 s (864 k-points) on 4 vCPUs (AMD EPYC).", "r²SCAN relaxation (5 atoms, 400 k-points, 2 steps): 14 s on 4 vCPUs (AMD EPYC).", "r²SCAN DFPT electron–phonon coupling with its ground state, Boltzmann resistivity and Eliashberg equations (5 atoms, 432 k-points, 16-point q-mesh, 8,192-point fine k- and q-mesh): 66 min on 16 vCPUs (AMD EPYC).", "Together these used 18 vCPU-hours."]}}